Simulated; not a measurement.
{"formula": "C14H20BN", "space_group": "P2_1/m", "property": "band gap", "method": {"name": "HSE06, without phonons or spin–orbit coupling, but for the values that name the coupling", "program": "dft", "known_error": ""}, "notes": ["Coordinates of k are in the reciprocal axes of the conventional cell."], "values": {"band_gap_eV": 3.62, "gap_type": "direct", "valence_top_at": "zone-boundary point k = (0.5, 0, −0.5)", "conduction_bottom_at": "zone-boundary point k = (0.5, 0, −0.5)", "least_direct_gap_eV": 3.62, "band_gap_with_spin_orbit_eV": 3.62}, "structure": {"cell": {"a": 8.299, "b": 6.69, "c": 10.385, "beta": 104.61}, "sites": [["C", "2e", 0.0133, 0.25, 0.0852], ["C", "2e", 0.0827, 0.25, 0.9773], ["C", "2e", 0.4769, 0.25, 0.3151], ["C", "2e", 0.7462, 0.25, 0.9474], ["C", "2e", 0.8074, 0.25, 0.8353], ["C", "2e", 0.8341, 0.25, 0.4519], ["C", "2e", 0.917, 0.25, 0.3354], ["C", "2e", 0.9785, 0.25, 0.85], ["C", "4f", 0.2744, 0.563, 0.5542], ["C", "4f", 0.3467, 0.5535, 0.8048], ["C", "4f", 0.4168, 0.5615, 0.6813], ["H", "2e", 0.029, 0.25, 0.7634], ["H", "2e", 0.0893, 0.25, 0.1863], ["H", "2e", 0.217, 0.25, 0.994], ["H", "2e", 0.3749, 0.25, 0.2241], ["H", "2e", 0.4201, 0.25, 0.3997], ["H", "2e", 0.614, 0.25, 0.9409], ["H", "2e", 0.7217, 0.25, 0.7377], ["H", "2e", 0.9299, 0.25, 0.547], ["H", "4f", 0.0011, 0.6183, 0.6549], ["H", "4f", 0.198, 0.0716, 0.5505], ["H", "4f", 0.2779, 0.087, 0.8032], ["H", "4f", 0.3265, 0.5577, 0.467], ["H", "4f", 0.4509, 0.5494, 0.8946], ["H", "4f", 0.4944, 0.0706, 0.678], ["B", "2e", 0.7703, 0.25, 0.199], ["N", "2e", 0.8478, 0.25, 0.071]], "relaxed_in": "r²SCAN+rVV10", "starting_structure": "a measured one from the Crystallography Open Database"}, "ground_state": {"method": "r²SCAN+rVV10", "program": "dft", "energy_above_hull_meV_per_atom": 148, "band_gap_eV": 2.67, "magnetic_order": "none"}, "notes_on_the_results": {"notes": ["Spin–orbit coupling doesn't change the gap in r²SCAN on this structure, and so is taken not to change HSE06's.", "The remaining notes are on the crystal's structure and ground state.", "Its volume ends 5% smaller than in the measured structure from which it began. The calculation leaves out thermal and zero-point expansion."]}, "run_times": {"this_property": ["HSE06 single point with band energies (72 atoms, 18 k-points, bands at 6 k-points): 33 s on 16 vCPUs (AMD EPYC).", "r²SCAN single point, 2 runs (72 atoms): 11 s (72 k-points) and 13 s (18 k-points) on 16 vCPUs.", "r²SCAN single point with band energies, 3 runs (72 atoms, 18 k-points): from 10 s (bands at 28 k-points) to 18 s (bands at 69 k-points) on 16 vCPUs (AMD EPYC), summing to 38 s.", "r²SCAN+SOC single point with band energies (72 atoms, 18 k-points, with a search for the band edges over many further k-points): 16 s on 16 vCPUs (AMD EPYC).", "Together these used 30 vCPU-minutes.", "Of these, the runs added for a study of the band edges with spin–orbit coupling (methods run: r²SCAN, r²SCAN+SOC) used 21 vCPU-minutes.", "A calculation may also rest on runs that weren't added for it."]}}